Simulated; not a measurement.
{"formula": "Al6Ge5", "space_group": "R-3c", "property": "point defect", "of": {"defect": "Si on Ge's site", "site": ["Ge", "18e", 0.3498, 0, 0.25]}, "method": {"name": "HSE06 supercell at one k-point, with the atoms held where r²SCAN left them after a search in PBEsol, and corrected for its size", "program": "VASP 6.6.1, with our DFT code for the band gap and the permittivities, and pydefect 0.10.1 for the correction", "known_error": "This sort of defect wasn't checked systematically, but donors' levels deeper than 0.1 eV were 0.3 eV from measured ones on average, and anion vacancies' 0.5 eV."}, "notes": ["VASP then ran HSE06 on one of the defect's structures and on the perfect cell, with the atoms held. Those are the states that were stable in r²SCAN or might become so, and the hybrid hasn't tested any other charge. The valence-band top is the perfect cell's highest level, moved by r²SCAN's step from its k-point to the true top, and the gap of 0.8 eV is HSE06's by our DFT code.", "An electron that might trap itself beside it wasn't sought. Only the nearest neighbours are listed, so longer bonds may be left out."], "structure": {"cell": {"a": 11.456, "c": 11.665}, "sites": [["Al", "36f", 0.0763, 0.2388, 0.4091], ["Ge", "12c", 0, 0, 0.1435], ["Ge", "18e", 0.3498, 0, 0.25]], "relaxed_in": "r²SCAN", "starting_structure": "a calculated one from the Materials Project"}, "values": {"host_band_gap_eV": 0.83, "stable_charges": [0], "transition_levels": []}, "ground_state": {"method": "r²SCAN", "program": "our DFT code", "energy_above_hull_meV_per_atom": 47, "magnetic_order": "none"}, "notes_on_the_results": {"notes": ["Charges from +2 to −2 were calculated, in a supercell of 66 atoms whose images lie 11.5 Å apart. There, at one mean-value k-point, away from Γ, VASP relaxed 14 defect structures with PBEsol, and then, with r²SCAN, the best at each charge that the defect held. A relaxation stops, often at its first step in the second functional, once it is predicted to gain under 4 meV more in the first or 8 meV in the second, and that gain is counted. One that runs out of steps may have up to 50 meV left. The size correction (after Kumagai and Oba) uses a static permittivity of 32 to 49 by axis. Of two sites it is on the one that is lowest at a charge of 0, by 0.03 eV in PBEsol. Its other charges were started only there, and on another site its levels may differ.", "The defect is neutral at every Fermi level, with no level found in the gap. No positive state was found to be stable in the gap. No negative state was found to be stable in the gap.", "Counting from the valence-band top, the study from r²SCAN's energies, in the same gap, has no level in the gap.", "At a charge of 0, it has 6 Al at 2.52 to 2.60 Å, where Ge had 6 Al at 2.55 to 2.63 Å.", "The remaining notes are on the crystal's structure and ground state.", "At its size, the gap in r²SCAN is typically 20 to 40% too narrow, by our tests, and can be under half the real one."]}, "run_times": {"this_property": ["Our DFT code, r²SCAN single point (22 atoms, 3×3×3 k-mesh): 7 s on 4 vCPUs (AMD EPYC).", "Our DFT code, HSE06 single point with band energies (22 atoms, 54 k-points, bands at 6 k-points): 5.0 min on 16 vCPUs (AMD EPYC).", "Our DFT code, r²SCAN single point with band energies (22 atoms, 54 k-points, bands at 4 k-points): 11 s on 4 vCPUs (AMD EPYC).", "Our DFT code, r²SCAN DFPT Γ-point phonons, permittivity and Born charges with their ground state (22 atoms, 54 k-points, 250-point k-mesh for the density and further k-points of its own for the field's response): 2.5 min on 16 vCPUs (AMD EPYC).", "pydefect, finite-size charge corrections, 12 runs: 2 to 3 s each on 4 vCPUs (AMD EPYC), summing to 29 s.", "Its runs, timed or not, include those on the perfect crystal, and the semilocal search for the defect's structures."]}}